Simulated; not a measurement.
{"formula": "GaN", "crystal": "GaN", "space_group": "P6_3mc", "property": "how much a point defect lowers the lattice thermal conductivity", "of": {"defect": "H on N's site", "site": "2b (0.3333, 0.6667, 0.3768)", "charge": 2, "unpaired_electrons": 0, "masses_amu": {"H": 1.0, "N": 14.0}, "1e20_per_cm3_as_percent_of_the_atoms": 0.11}, "method": {"programs": "VASP 6.6.1, with our own scripts for the relaxations and force constants", "steps": ["The defect's spin and starting structure were taken from a separate search of ours in VASP, among several structures. By that search's energies in r²SCAN, set against HSE06's band edges, this is its stable charge for Fermi levels from 0 to 2.18 eV above the valence-band top, in a gap of 3.21 eV.", "The aim was to relax it in r²SCAN in supercells of 72 and 192 sites, and in HSE06 and PBEsol in 72, in a uniform background charge, and to take its force constants from moving the nearby atoms by ±0.02 Å, for its scattering of phonons. The runs have a cutoff of 420 eV and one k-point, away from Γ, but for r²SCAN's relaxation in the small supercell, which has 3 symmetric ones."], "sites_in_the_supercells": {"small": 72, "large": 192}}, "no_result": "Its force constants in r²SCAN, in the small supercell, leave one distortion unstable, but relaxing along that gained under 1 meV. So either its well is too flat for these force constants to resolve, or the single k-point has softened it, and no harmonic scattering rates can be given.", "structure": {"host": {"cell_in_Å": {"r²SCAN": {"a": 3.189, "c": 5.193}, "HSE06": {"a": 3.184, "c": 5.18}, "PBEsol": {"a": 3.181, "c": 5.182}}, "sites_in_r²SCAN": [["Ga", "2b", 0.3333, 0.6667, 0.0], ["N", "2b", 0.3333, 0.6667, 0.3768]], "starting_structure": "a calculated one from the Materials Project"}}, "notes": ["VASP prints its BRMIX warning once in a charged cell's first, rough run, since that starts from neutral atoms' density. That one is harmless."], "run_times": ["r²SCAN relaxation in VASP, 3 runs (72 atoms): 446 to 1,550 s each on 32 vCPUs (AMD EPYC, Intel Xeon).", "r²SCAN relaxation in VASP, 2 runs (72 atoms): 209 to 221 s each on 16 vCPUs (AMD EPYC).", "r²SCAN force constants in VASP, 5 runs (72 atoms): 1,233 to 2,824 s each on 16 vCPUs (AMD EPYC, Intel Xeon).", "the change in the force constants, and the supercell's stability, 2 runs: 1 s each on 4 vCPUs (AMD EPYC)."]}